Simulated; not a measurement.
{"formula": "Ba7CuFe6F34", "space_group": "C2/m", "property": "effective masses", "method": {"name": "r²SCAN+U without spin–orbit coupling or phonons, as the bare bands' conductivity masses, averaged over each edge's carriers at 300 K", "program": "The DFT code and BoltzTraP2 26.3.1"}, "notes": ["A carrier's mass is the harmonic mean over directions.", "The distance to the next band is the least at one k-point, among the states within 0.1 eV of the edge.", "A density-of-states mass is that of one band with both spins which would hold as many carriers.", "The moments are held in their order, which a real crystal may have lost at 300 K. Another order, even of nearly the same energy, can halve or double a heavy mass.", "Values are capped at 50 mₑ. A heavier mass is only rough, and the interpolation's noise can make it far too light.", "These masses can depend strongly on the U, and with the same U two codes differed by a quarter in one of our tests. Real carriers in such a crystal may hop as small polarons, which are left out.", "Coordinates of k are in the reciprocal axes of the conventional cell.", "The remaining notes are on the crystal's structure and ground state.", "r²SCAN+U can choose the wrong magnetic order, or give one to a crystal that really has none."], "caution": "Some of these results are doubtful; see the notes after them.", "structure": {"cell": {"a": 17.004, "b": 11.378, "c": 7.681, "beta": 101.55}, "sites": [["Ba", "2a", 0, 0, 0], ["Ba", "4i", 0.2642, 0, 0.1308], ["Ba", "8j", 0.1405, 0.299, 0.3004], ["Cu", "2d", 0, 0.5, 0.5], ["Fe", "4i", 0.1743, 0, 0.5417], ["Fe", "8j", 0.1097, 0.2438, 0.8007], ["F", "4i", 0.1131, 0, 0.3033], ["F", "4i", 0.2541, 0, 0.7612], ["F", "4i", 0.441, 0, 0.6781], ["F", "8j", -0.0002, 0.2051, 0.2012], ["F", "8j", 0.0848, 0.3631, 0.6136], ["F", "8j", 0.1086, 0.1237, 0.612], ["F", "8j", 0.1196, 0.3688, 0.9706], ["F", "8j", 0.134, 0.1305, 0.9962], ["F", "8j", 0.222, 0.2603, 0.8045], ["F", "8j", 0.2392, 0.1182, 0.4547]], "relaxed_in": "r²SCAN+U (U = 2.5 eV on Fe)", "starting_structure": "a measured one from the Crystallography Open Database"}, "values": {"electron_mass_mₑ": "over 50", "electron_masses_by_direction_mₑ": {"at 2° from c": "over 50", "at 2° from the normal to the bc plane": "over 50", "along b": "over 50"}, "electron_density_of_states_mass_mₑ": 13, "effective_density_of_conduction_states_at_300_K_per_cm3": 1.2e+21, "conduction_bottom_at": "zone-boundary point k = (0, 0, 0.5)", "distance_to_the_next_conduction_band_of_its_spin_eV": 0.63, "distance_to_the_conduction_bottom_of_the_other_spin_eV": 0.75, "hole_mass_mₑ": "over 50", "hole_masses_by_direction_mₑ": {"along b": "over 50", "at 3° from c": "over 50", "at 3° from the normal to the bc plane": "over 50"}, "hole_density_of_states_mass_mₑ": 13, "effective_density_of_valence_states_at_300_K_per_cm3": 1.2e+21, "valence_top_at": "zone-boundary point k = (0, 0, 0.5)", "distance_to_the_next_valence_band_of_its_spin_eV": 0.68, "distance_to_the_valence_top_of_the_other_spin_eV": 0.82}, "ground_state": {"method": "r²SCAN+U", "program": "dft", "energy_above_hull_meV_per_atom": 0, "magnetic_order": "ferrimagnetic", "kind_of_order_is_decided_in_this_method": false}, "notes_on_the_results": {"notes": ["Electrons, whose edge lies at the zone-boundary point k = (0, 0, 0.5): 1000 mₑ at 2° from c, 6900 at 2° from the normal to the bc plane and 14000 along b, with a harmonic mean of 2500. Their density-of-states mass, that of one band with both spins which would hold as many carriers as all their valleys do, is 13.1 mₑ. At the edge's own wavevector, the next band of its spin lies 0.64 eV higher. Among the states within 0.1 eV of the edge, that vertical distance falls to about 0.63 eV. The other spin's edge lies about 0.75 eV higher.", "Holes, whose edge lies at the zone-boundary point k = (0, 0, 0.5): 1300 mₑ along b, 2400 at 3° from c and 30000 at 3° from the normal to the bc plane, with a harmonic mean of 2400. Their density-of-states mass, that of one band with both spins which would hold as many carriers as all their valleys do, is 13.0 mₑ. At the edge's own wavevector, the next band of its spin lies 0.69 eV lower. Among the states within 0.1 eV of the edge, that vertical distance falls to about 0.68 eV. The other spin's edge lies about 0.82 eV lower.", "HSE06 puts the conduction bottom at zone-boundary point k = (1, 0, −0.5), so the electrons' masses may differ from these.", "HSE06 puts the valence top at zone-boundary point k = (1, 0, −0.5), so the holes' masses may differ from these.", "The gap of these bands, 1.64 eV, is well under HSE06's, 4.52, but HSE06 can overstate the gaps of such compounds, so either may be the nearer.", "The remaining notes are on the crystal's structure and ground state.", "The magnetic order is undecided, since the lowest states are too close to rank with confidence.", "The crystal has moments on Cu, which has no U, and in our tests on such compounds the gap in r²SCAN+U was typically a third of HSE06's."], "on_the_method": {"known_error": "We have no test on magnets or on bands as narrow as its electrons' and holes', whose masses depend strongly on the functional and the U, and whose real carriers often hop as small polarons."}}, "run_times": {"this_property": ["r²SCAN+U single point with band energies, 6 runs (48 atoms, 64 k-points, spin-polarised): from 77 s (bands at 28 k-points) to 4.4 min (bands at 160 k-points) on 16 vCPUs (AMD EPYC), summing to 19 min.", "BoltzTraP2, band interpolation and Boltzmann transport (48 atoms, 2 bands, 25 irreducible k-points): 2 s on 4 vCPUs (Intel Xeon).", "Together these used 5.1 vCPU-hours."]}}